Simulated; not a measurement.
{"formula": "CuSn(NH3)2(OH)6", "space_group": "P-1", "property": "magnetic ground state among collinear orders", "method": {"name": "r²SCAN+rVV10", "program": "dft", "known_error": "On insulators without a U in our tests, it told rightly whether a magnet has a net moment or is an antiferromagnet in 124 of 135, missed measured ordered moments by 0.4 μB on average, and gave an order to 9 of 22 that really have none. Its competing phases and elements may have used one too. Put on one zero, their energies agreed within 0.13 meV per atom in nine of ten, but about one magnetic run in fifty ended in another state."}, "notes": ["The moments are spins alone, and a site's is that within a sphere whose radius is about 0.4 of its atom's shortest bond.", "A label such as O1 counts that element's sites, in the structure's order.", "The values with spin–orbit coupling rest on a further run, with no atom moved and the spins started along c. All the others leave it out.", "r²SCAN binds monovalent Cu in oxides too weakly against divalent Cu and the metal, by about 0.1 eV for each Cu atom in our test against measurement. So it makes Cu₂O unstable against CuO and Cu, though the real one is stable.", "Without a U, the gap in r²SCAN+rVV10 of a compound with moments on an open d shell can be several times too narrow."], "caution": "Some of these results are doubtful; see the notes after them.", "structure": {"cell": {"a": 4.8, "b": 5.536, "c": 6.584, "alpha": 107.72, "beta": 91.88, "gamma": 93.11}, "sites": [["N", "2i", 0.2541, 0.3101, 0.0541], ["H", "2i", 0.1811, 0.4747, 0.1482], ["H", "2i", 0.2313, 0.6516, 0.6261], ["H", "2i", 0.2873, 0.337, 0.9088], ["H", "2i", 0.3968, 0.9789, 0.2492], ["H", "2i", 0.4255, 0.2945, 0.548], ["H", "2i", 0.4429, 0.2932, 0.1218], ["Cu", "1a", 0, 0, 0], ["Sn", "1b", 0, 0, 0.5], ["O", "2i", 0.2108, 0.8888, 0.2161], ["O", "2i", 0.2466, 0.331, 0.6135], ["O", "2i", 0.283, 0.8329, 0.6477]], "relaxed_in": "r²SCAN+rVV10", "starting_structure": "a measured one from the Crystallography Open Database"}, "values": {"magnetic_order": "antiferromagnetic", "kind_of_order_is_decided_in_this_method": true, "net_moment_μB_per_formula_unit": 0.0, "site_moments_μB": {"Cu": [0.67, -0.67], "O1": [0.04, -0.04]}, "with_spin_orbit": {"sizes_of_spin_moments_μB": {"Cu": 0.67}}, "without_it_on_the_same_k_points": {"sizes_of_spin_moments_μB": {"Cu": 0.67}}, "list_of_orders": [{"order": "the ground state's order (spins opposed in none of the Cu–Cu pairs at 4.80 Å, all at 5.54 Å and none at 6.58 Å)", "energy_meV_per_magnetic_atom": -2.1}, {"order": "spins opposed in none of the Cu–Cu pairs at 4.80 Å, all at 5.54 Å and all at 6.58 Å", "energy_meV_per_magnetic_atom": -1.8}, {"order": "spins opposed in all of the Cu–Cu pairs at 4.80 Å, none at 5.54 Å and none at 6.58 Å", "energy_meV_per_magnetic_atom": -1.1}, {"order": "spins opposed in all of the Cu–Cu pairs at 4.80 Å, all at 5.54 Å and none at 6.58 Å", "energy_meV_per_magnetic_atom": -1.0}, {"order": "parallel spins", "energy_meV_per_magnetic_atom": 0}]}, "ground_state": {"method": "r²SCAN+rVV10", "program": "dft", "energy_above_hull_meV_per_atom": 17}, "notes_on_the_results": {"notes": ["By their coarse meshes of k-points, the list's energies can be several meV off.", "Spins are parallel out to 4.80 Å, and opposed in all of the Cu–Cu pairs at 5.54 Å and in none at 6.58 Å. The spins form alternating (010) layers, 5.3 Å apart.", "This is the lowest state found from nine collinear starts. The list's distances and energies, per Cu, are from rougher runs with fewer k-points, on the structure relaxed from parallel spins. With the full k-points, and relaxed only where that promised a gain, this state lies 2.1 meV per Cu below parallel spins. Relaxing this order promised next to no gain, so its structure is the one to which the parallel start relaxed. The list leaves out further states, from −0.9 up."]}}